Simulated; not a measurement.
{"formula": "MgSiAsP", "space_group": "I2_12_12_1", "property": "Raman spectrum", "method": {"name": "harmonic modes at Γ, from force constants, Born charges and Raman tensors by perturbation theory in r²SCAN, with Placzek's formula for a powder's areas at 532 nm and 300 K, off resonance", "program": "The DFT code, with our own scripts for the modes, their symmetries and their areas", "known_error": "In our tests on 40 insulators, half of 110 measured Raman lines were met within 1.4%, and nine in ten within 7%; the line of largest area was the one that is measured strongest in 8 of 10 crystals (whose spectra we took from memory), and no efficiency was set against a measured one."}, "notes": ["Strongest means of largest area. Widths aren't calculated, and a narrow line may stand taller.", "Only a few kinds of bond are examined in naming a mode's motion, so it may also stretch others.", "The remaining notes are on the crystal's structure and ground state.", "The gap in r²SCAN is typically 20 to 30% too narrow, by our tests."], "caution": "Some of these results are doubtful; see the notes after them.", "structure": {"cell": {"a": 5.78, "b": 5.853, "c": 10.44}, "sites": [["Mg", "4c", 0, 0.25, 0.1172], ["Si", "4c", 0, 0.25, 0.621], ["As", "4a", 0.2838, 0, 0.25], ["P", "4b", 0.25, 0.5452, 0]], "relaxed_in": "r²SCAN", "starting_structure": "a calculated one, made by putting other elements into a structure from the Materials Project or the Crystallography Open Database and relaxing it with the learned potential PET-OMat"}, "values": {"lines_allowed_by_symmetry": 21, "strongest_line_cm-1": 196, "strongest_line_percent_of_area": 19, "strongest_line_efficiency_1e-9_per_cm_per_sr": 300, "total_efficiency_1e-9_per_cm_per_sr": 1600, "lines": [{"frequency_cm-1": 104, "symmetry": "B2", "area_percent_of_strongest": 31, "kinetic_energy_and_motion": "As 57%, Mg 21%, P 16%"}, {"frequency_cm-1": 111, "symmetry": "B3", "area_percent_of_strongest": 8, "kinetic_energy_and_motion": "P 40%, Mg 33%, As 22%"}, {"frequency_cm-1": 139, "symmetry": "B1", "area_percent_of_strongest": 4, "kinetic_energy_and_motion": "As 52%, Mg 25%, Si 17%"}, {"frequency_cm-1": 149, "symmetry": "A", "area_percent_of_strongest": 80, "kinetic_energy_and_motion": "As 51%, Mg 38%"}, {"frequency_cm-1": 155, "symmetry": "B2", "area_percent_of_strongest": 82, "kinetic_energy_and_motion": "As 53%, Si 18%, Mg 16%"}, {"frequency_cm-1": 196, "symmetry": "B3", "area_percent_of_strongest": 100, "kinetic_energy_and_motion": "P 48%, Si 36%"}, {"frequency_cm-1": 218, "symmetry": "B1", "area_percent_of_strongest": 2, "kinetic_energy_and_motion": "As 44%, P 32%, Mg 23%"}, {"frequency_cm-1": 245, "symmetry": "A", "area_percent_of_strongest": 6, "kinetic_energy_and_motion": "As 45%, Mg 33%, P 20%"}, {"frequency_cm-1": 280, "symmetry": "B1", "area_percent_of_strongest": 4, "kinetic_energy_and_motion": "As 46%, P 33%"}, {"frequency_cm-1": 289, "symmetry": "B3", "area_percent_of_strongest": 12, "kinetic_energy_and_motion": "Mg 81%"}, {"frequency_cm-1": 297, "symmetry": "B2", "area_percent_of_strongest": 8, "kinetic_energy_and_motion": "Mg 80%, As 19%"}, {"frequency_cm-1": 307, "symmetry": "B2", "area_percent_of_strongest": 11, "kinetic_energy_and_motion": "Mg 66%, Si 18%"}, {"frequency_cm-1": 311, "symmetry": "B1", "area_percent_of_strongest": 8, "kinetic_energy_and_motion": "P 57%, Mg 29%"}, {"frequency_cm-1": 321, "symmetry": "B3", "area_percent_of_strongest": 5, "kinetic_energy_and_motion": "Mg 58%, P 41%"}, {"frequency_cm-1": 348, "symmetry": "A", "area_percent_of_strongest": 93, "kinetic_energy_and_motion": "P 54%, Mg 29%, Si 16%"}, {"frequency_cm-1": 391, "symmetry": "B2", "area_percent_of_strongest": 7, "kinetic_energy_and_motion": "Si 78%, As 21%; stretches Si–As"}, {"frequency_cm-1": 396, "symmetry": "B3", "area_percent_of_strongest": 3, "kinetic_energy_and_motion": "Si 84%; stretches Si–As"}, {"frequency_cm-1": 416, "symmetry": "A", "area_percent_of_strongest": 48, "kinetic_energy_and_motion": "Si 75%, P 22%; stretches Si–P and Si–As"}, {"frequency_cm-1": 434, "symmetry": "B1", "area_percent_of_strongest": 8, "kinetic_energy_and_motion": "P 53%, Si 43%; stretches Si–P"}, {"frequency_cm-1": 453, "symmetry": "B2", "area_percent_of_strongest": 2, "kinetic_energy_and_motion": "Si 61%, P 37%; stretches Si–P"}, {"frequency_cm-1": 463, "symmetry": "B3", "area_percent_of_strongest": 1, "kinetic_energy_and_motion": "Si 52%, P 48%; stretches Si–P"}], "optical_modes_by_where_symmetry_allows_them": {"Raman": "4A", "Raman and infrared": "5B1 + 6B2 + 6B3"}, "mean_electronic_permittivity": 8.19}, "ground_state": {"method": "r²SCAN", "program": "dft", "energy_above_hull_meV_per_atom": 5, "magnetic_order": "none"}, "notes_on_the_results": {"notes": ["The line at 348 cm⁻¹ is 93% as strong as the strongest, so a small error could make them change places.", "In the vibration at 196 cm⁻¹, with the largest move of an atom taken as 0.1 Å, the first-order changes of length include −0.02 to +0.02 Å for Mg–As (2.60 Å long).", "With a least direct gap of only 1.56 eV in r²SCAN, the Raman strengths are rough, and in our test a gap of 1.2 eV gave ZnO the wrong strongest line. They grow fast as a gap narrows, so any error in the gap shows in them, and a laser of 2.33 eV that is near the real gap, or above it, gives other strengths, by resonance.", "Polar modes are given at their transverse frequencies, with only the Raman area that is scattered within about 15 cm⁻¹ of those. Their longitudinal and oblique waves scatter at other frequencies, up to 492 cm⁻¹, and are left out of the lines, the total and the shares.", "A separate calculation of its harmonic spectrum, by frozen waves, found no imaginary mode at its own wavevectors."]}, "run_times": {"this_property": ["r²SCAN DFPT Γ-point phonons, permittivity and Born charges with their ground state (8 atoms, 96 k-points, further k-points of its own for the field's response): 31 s on 16 vCPUs (AMD EPYC).", "r²SCAN DFPT Raman tensors and χ⁽²⁾ with their ground state (8 atoms, 4×4×4 k-mesh, 7×7×7 k-mesh for the density and further k-points of its own for the field's response): 2.2 min on 16 vCPUs (AMD EPYC).", "Together these used 43 vCPU-minutes."]}}